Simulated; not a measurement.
{"formula": "ZnS", "space_group": "P6_3mc", "property": "the elastic constants, and the bulk, shear and Young's moduli", "method": {"name": "small strains, starting from the crystal as relaxed in PBE+D3", "program": "our DFT code", "run_in": "PBE+D3", "as_run": ["Our DFT code strained the relaxed crystal, in PBE+D3."], "in_general": "The cell is strained slightly along each independent direction, its atoms are relaxed, and the elastic constants are read from the stresses, in the ground state's own method and magnetic order. The moduli are Hill's means for a dense polycrystal at 0 K. They say how a perfect crystal gives at first, and nothing of when it yields or breaks. Our DFT code, VASP or ABINIT gives the forces and stresses, and our own scripts fit the constants to them. Outside our DFT code they also relax the atoms, and they correct VASP's stress for its cutoff."}, "notes": ["Our DFT code strained the relaxed crystal, in PBE+D3."], "values": {"bulk_modulus_in_GPa": 76, "shear_modulus_in_GPa": 33, "Young's_modulus_in_GPa": 86}, "structure": {"cell": {"a": 3.795, "c": 6.233}, "sites": [["Zn", "2b", "1/3", "2/3", 0], ["S", "2b", "1/3", "2/3", 0.3739]], "relaxed_in": "PBE+D3", "starting_structure": "a measured one from the Crystallography Open Database"}, "notes_on_the_results": {"notes": ["Elastic constants in GPa (atoms relaxed under strains of about 1%, x along a and y in the plane of a and b): C₁₁ = 122, C₁₂ = 58.3, C₁₃ = 44.5, C₃₃ = 147, C₄₄ = 27.2.", "A polycrystal, by Hill's mean: bulk modulus 76.1 GPa, shear modulus 32.7 GPa, Young's modulus 85.8 GPa, Poisson's ratio 0.31."]}, "run_times": {"this_calculation": ["Our DFT code, PBE+D3 relaxation in a fixed cell for the elastic constants, 4 runs (4 atoms, 320 k-points, 3 steps): 3 to 12 s each on 4 vCPUs (Intel Xeon), summing to 28 s."]}}